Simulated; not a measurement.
{"formula": "Na4Zn2GeSi", "space_group": "Amm2", "property": "optical response and colour of a metal", "method": {"name": "r²SCAN", "program": "dft", "known_error": "In our tests on 21 metals, its reflectance near 633 nm missed the measured one by 4 percentage points in the median, but by 19 to 28 in copper, TiN and AuAl₂, and in an earlier test by 38 in VN."}, "notes": ["The spectrum is that of independent particles, without local fields or spin–orbit coupling. The free electrons' damping isn't calculated, but taken as 0.1 eV. The transitions between bands are smeared by 0.1 eV, and their lifetimes, which would smooth peaks and dips, are left out.", "A reflectance is a flat surface's at normal incidence, and the colour is that of its mirror reflection in daylight. They and ε are means over polarisations. The film is free-standing and has that mean ε, and the sunlight is AM1.5G. The sphere is far smaller than the wavelength, and a value for a range is a mean over photon energy."], "caution": "Some of these results are doubtful; see the notes after them.", "values": {"unscreened_plasma_energy_of_free_electrons_eV": null, "polarisation_of_plasmon_and_onset": "none, as they are those of the mean ε", "lowest_plasmon_eV": null, "interband_onset_eV": 0.32, "reflectance_percent": {"450 nm": 52, "550 nm": 52, "633 nm": 46, "650 nm": 45}, "permittivity_at_633_nm": {"ε1": 20, "ε2": 14}, "interband_ε2": {"0.5 eV": 1.5, "0.75 eV": 1.9, "1 eV": 3.1, "1.25 eV": 3.5, "1.5 eV": 9.0, "2 eV": 16, "3 eV": 16, "5 eV": 4.9}, "colour_CIELAB": {"L*": 77, "a*": -4, "b*": -2, "C*": 4}, "sunlight_absorbed_by_an_opaque_piece_percent": 56, "daylight_through_a_10_nm_film_percent": 18, "width_of_hyperbolic_range_eV": 0.0, "absorption_of_a_small_sphere_in_water_um2_per_um3": {"400 to 700 nm": 11, "700 to 1350 nm": 1.5}, "mean_interband_ε2_from_800_to_2500_nm": 3.7}, "structure": {"cell": {"a": 5.423, "b": 9.13, "c": 7.352}, "sites": [["Na", "4d", 0, 0.1739, 0], ["Na", "4e", 0.5, 0.1739, 0.2834], ["Zn", "4c", 0.2507, 0, 0.6443], ["Ge", "2a", 0, 0, 0.3752], ["Si", "2b", 0.5, 0, 0.9059]], "relaxed_in": "r²SCAN", "starting_structure": "a calculated one from the Open Quantum Materials Database"}, "ground_state": {"method": "r²SCAN", "program": "dft", "energy_above_hull_meV_per_atom": 0, "magnetic_order": "none"}, "notes_on_the_results": {"notes": ["In this method it is a semimetal, whose few free carriers depend on how the Fermi level is smeared. Their plasma energy comes out about 0.7 eV (1.0 along a, 0.7 along b and 0.4 along c), which is too rough to count as a value, and the plasmon gets none either.", "Up to 8 eV, the mean ε₂ of the transitions between bands has a local peak of 26 at 2.4 eV. It first reaches 1 at 0.32 eV.", "At 633 nm, by axis, ε is 23 + 18i along a, 17 + 5.1i along b and 20 + 20i along c. Depending on the polarisation, it reflects 50% along a, 39% along b and 50% along c, a contrast of 11 points.", "The absorption of a small sphere of it in water has no strong, clear peak between 0.5 and 5 eV, but rises to 98 μm² per μm³ by 5 eV. The sphere's plasmon needs ε₁ near −3.5 and a small ε₂.", "From 2.48 eV to 5.46 eV, ε₁ is negative for one polarisation and positive for another. But to count as hyperbolic it has to be larger in size than ε₂ in both, and no such range is 0.05 eV wide. Within that stretch it comes nearest at 3.68 eV, where ε is −5.7 + 8.3i along a, 2.7 + 6.2i along b and −8.2 + 11i along c.", "The remaining notes are on the crystal's structure and ground state.", "The ground state's bands, in r²SCAN, touch or overlap only slightly, and that functional can close a real gap."]}, "run_times": {"this_property": ["r²SCAN single point with independent-particle optics (8 atoms, 336 k-points, 168-point k-mesh for the optics, 91 bands, k·p interpolation between the k-points): 96 s on 4 vCPUs (Intel Xeon)."]}}